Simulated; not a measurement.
{"formula": "GeSi2As4", "space_group": "I-42m", "property": "elastic stiffness", "method": {"name": "r²SCAN, from the stresses under strains of about 1% with the atoms relaxed, at 0 K", "program": "dft", "known_error": "In our tests of r²SCAN on semiconductors and insulators without moments, the bulk modulus was typically 6% from the measured one (167 crystals), and the shear modulus 4%, mostly too high (57). The strained cells have tetrahedra with Blöchl's correction."}, "notes": ["The constants are the independent ones, in Voigt's notation, with x along a and y in the plane of a and b.", "The first three moduli are a polycrystal's, as Hill's means of Reuss's and Voigt's bounds, and they give the sound speeds and the Debye temperature. The hydrostatic bulk modulus is a single crystal's, in the limit of zero pressure. The minimum conductivity is Cahill's estimate of what vibrations alone would carry in the same solid fully disordered, at high temperature, and isn't the crystal's.", "An elastically stable crystal can still have unstable vibrations."], "caution": "The crystal's structure or ground state is in some doubt; see the notes after the results.", "structure": {"cell": {"a": 5.351, "c": 10.92}, "sites": [["Ge", "2a", 0, 0, 0], ["Si", "4d", 0, 0.5, 0.25], ["As", "8i", 0.2219, 0.2219, 0.3837]], "relaxed_in": "r²SCAN", "starting_structure": "a calculated one from the Alexandria database"}, "values": {"bulk_modulus_GPa": 57.8, "shear_modulus_GPa": 39.1, "young_modulus_GPa": 95.8, "poisson_ratio": 0.22, "elastically_stable": true, "elastic_constants_GPa": {"C11": 96.4, "C12": 46.4, "C13": 34.7, "C33": 96.7, "C44": 44.6, "C66": 56.2}, "density_g_per_cm3": 4.55, "hydrostatic_bulk_modulus_GPa": 57.8, "bulk_modulus_bounds_GPa": [57.8, 57.9], "shear_modulus_bounds_GPa": [37.6, 40.7], "universal_anisotropy_index": 0.41, "bulk_over_shear_modulus": 1.48, "young_moduli_along_x_y_z_GPa": [70.2, 70.2, 79.8], "linear_compressibilities_along_x_y_z_per_TPa": [5.44, 5.44, 6.44], "longitudinal_sound_speed_km_per_s": 4.92, "transverse_sound_speed_km_per_s": 2.93, "mean_sound_speed_km_per_s": 3.25, "debye_temperature_K": 343, "minimum_lattice_thermal_conductivity_W_per_m_K": 0.76}, "ground_state": {"method": "r²SCAN", "program": "dft", "energy_above_hull_meV_per_atom": 70, "magnetic_order": "none"}, "notes_on_the_results": {"notes": ["The remaining notes are on the crystal's structure and ground state.", "In r²SCAN, a gap as narrow as this crystal's is often half the real one, or less."]}, "run_times": {"this_property": ["r²SCAN relaxation in a fixed cell for the elastic constants, 4 runs (7 atoms, 13×13×13 k-mesh, 4 steps): 22 to 39 s each on 16 vCPUs (AMD EPYC), summing to 2.0 min."]}}